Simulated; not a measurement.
{"formula": "Ba2Zn2P2O", "space_group": "C2/m", "property": "Seebeck coefficient against doping and temperature", "of": {"carriers": "holes"}, "method": {"name": "Boltzmann equation at a constant relaxation time, on r²SCAN's bands with spin–orbit coupling", "program": "The DFT code and BoltzTraP2 26.3.1", "known_error": "In our only tests with gaps over 1 eV in r²SCAN, on three oxides and TiCoSb, whose gaps reach 2.2 eV, it fell short of all 14 measured coefficients, typically by a third."}, "notes": ["BoltzTraP2 interpolated the bands from 392 k-points that symmetry leaves distinct, and misses further points near the edges by about 1 meV.", "Each mass is that of one parabolic band with as many holes and the same conductivity or Seebeck coefficient.", "The values without an axis are for grains of all orientations side by side. In so low a symmetry the axes are the conductivity's principal ones, which are found anew at each doping and temperature.", "While one sign of carrier conducts, the coefficient depends on how the relaxation time changes with energy, and not on its length. The second set of values has scattering in proportion to the density of states, which in doped crystals missed measurements by more, nearly always falling short, and sometimes had the wrong sign.", "The highest power factor is sought among the dopings of 10¹⁷ to 10²¹ per cm³ that give the coefficient the carriers' own sign, and leave the Fermi level within 0.5 eV of the gap.", "Doping only moves the Fermi level in the static crystal's bands, which is crude at 10²¹ per cm³. Phonon drag and polarons are left out, and whether the crystal can be so doped or so heated isn't calculated.", "The remaining notes are on the crystal's structure and ground state.", "The gap of an oxide of Zn, Cd, In or tetravalent Sn in r²SCAN is often half the real one."], "caution": "Some of these results are doubtful; see the notes after them.", "values": {"net_doping_per_cm3": [1e+18, 1e+19, 1e+20, 1e+21], "seebeck_coefficient_microvolt_per_K": {"300 K": [518, 330, 198, 77], "600 K": [684, 487, 299, 124], "900 K": [725, 543, 347, 159]}, "seebeck_coefficient_with_scattering_by_density_of_states_microvolt_per_K": {"300 K": [392, 202, 60, 48], "600 K": [543, 347, 173, 77], "900 K": [516, 436, 249, 105]}, "seebeck_coefficient_by_axis_microvolt_per_K": {"best conducting": {"300 K": [454, 262, 263, 83], "600 K": [725, 527, 329, 130], "900 K": [743, 560, 361, 163]}, "second": {"300 K": [615, 425, 116, 52], "600 K": [604, 408, 228, 94], "900 K": [669, 486, 295, 127]}, "third": {"300 K": [490, 299, 146, 58], "600 K": [632, 435, 248, 113], "900 K": [695, 519, 328, 174]}}, "conductivity_over_relaxation_time_1e18_per_ohm_m_s": {"300 K": [0.033, 0.33, 2.9, 29], "600 K": [0.029, 0.29, 2.8, 26], "900 K": [0.026, 0.26, 2.6, 24]}, "conductivity_over_relaxation_time_by_axis_1e18_per_ohm_m_s": {"best conducting": {"300 K": [0.045, 0.43, 4.6, 69], "600 K": [0.055, 0.55, 5.8, 62], "900 K": [0.057, 0.56, 5.7, 55]}, "second": {"300 K": [0.035, 0.36, 2.7, 12], "600 K": [0.02, 0.2, 1.7, 10], "900 K": [0.013, 0.13, 1.2, 8.9]}, "third": {"300 K": [0.019, 0.19, 1.5, 7.0], "600 K": [0.011, 0.11, 1.0, 6.7], "900 K": [0.0086, 0.084, 0.81, 6.4]}}, "undoped_seebeck_coefficient_microvolt_per_K": {"600 K": -480, "900 K": -322}, "undoped_seebeck_coefficient_with_scattering_by_density_of_states_microvolt_per_K": {"600 K": -944, "900 K": -660}, "undoped_seebeck_coefficient_by_axis_microvolt_per_K": {"best conducting": {"600 K": -511, "900 K": -297}, "second": {"600 K": -450, "900 K": -420}, "third": {"600 K": -373, "900 K": -317}}, "undoped_conductivity_over_relaxation_time_1e18_per_ohm_m_s": {"600 K": 6e-05, "900 K": 0.0056}, "undoped_conductivity_over_relaxation_time_by_axis_1e18_per_ohm_m_s": {"best conducting": {"600 K": 0.00012, "900 K": 0.012}, "second": {"600 K": 3.5e-05, "900 K": 0.0031}, "third": {"600 K": 2.5e-05, "900 K": 0.0021}}, "undoped_carriers_of_each_sign_per_cm3": {"600 K": 560000000000000.0, "900 K": 5.6e+16}, "fermi_level_below_the_valence_band_top_eV": {"300 K": [-0.08, -0.02, 0.06, 0.19], "600 K": [-0.24, -0.12, 0.0, 0.17], "900 K": [-0.44, -0.26, -0.08, 0.14]}, "conductivity_mass_in_electron_masses": {"300 K": [0.85, 0.87, 0.96, 0.96], "600 K": [0.97, 0.98, 0.99, 1.1], "900 K": [1.1, 1.1, 1.1, 1.2]}, "seebeck_mass_in_electron_masses": {"300 K": [1.2, 1.3, 2.0, 2.7], "600 K": [2.2, 2.2, 2.3, 2.3], "900 K": [2.3, 2.3, 2.3, 2.2]}, "highest_power_factor_over_relaxation_time_1e10_W_per_m_K2_s": {"300 K": 21, "600 K": 43, "900 K": 60}, "doping_at_that_power_factor_per_cm3": {"300 K": 5e+20, "600 K": 6e+20, "900 K": 9e+20}, "seebeck_coefficient_at_that_power_factor_microvolt_per_K": {"300 K": 122, "600 K": 159, "900 K": 171}, "gap_of_these_bands_eV": 1.17}, "structure": {"cell": {"a": 12.029, "b": 4.027, "c": 7.359, "beta": 122.38}, "sites": [["Ba", "4i", 0.4535, 0, 0.7087], ["Zn", "4i", 0.1951, 0, 0.0826], ["P", "4i", 0.1927, 0, 0.7348], ["O", "2a", 0, 0, 0]], "relaxed_in": "r²SCAN", "starting_structure": "a calculated one from the Open Quantum Materials Database"}, "ground_state": {"method": "r²SCAN", "program": "dft", "energy_above_hull_meV_per_atom": 15, "magnetic_order": "none"}, "notes_on_the_results": {"notes": ["The undoped crystal's own electrons and holes change the coefficient by 10 μV/K or more up to 10¹⁸ per cm³ at 900 K, and the second set's often at heavier doping and lower temperature too. Those values hang on the gap, and on giving electrons and holes the same relaxation time. r²SCAN usually makes a gap too narrow. HSE06 gives these bands a gap of 1.61 eV.", "The bands have a gap of 1.17 eV, against a gap of 1.18 eV without spin–orbit coupling.", "Within 0.3 eV of their top, the valence bands have maxima at Γ (one valley) and at Γ (one valley, 0.10 eV lower).", "The undoped values hang on the gap, and the coefficient above all on the assumption that electrons and holes have the same relaxation time. At 600 and 900 K they hold only for a perfect crystal, since a real one's defects can outnumber so few carriers. At 600 K the coefficient can be tens of μV/K off, since the sums count no state over 18 kT from the Fermi level. At 300 K the gap is too wide for the sums to give them."]}, "run_times": {"this_property": ["r²SCAN+SOC single point with band energies, 3 runs (7 atoms, 60 k-points): from 13 s (bands at 212 k-points) to 25 s (bands at 72 k-points) on 16 vCPUs (Intel Xeon), summing to 61 s.", "BoltzTraP2, band interpolation and Boltzmann transport (7 atoms, 6 bands, 392 irreducible k-points): 9 s on 4 vCPUs (Intel Xeon).", "BoltzTraP2, band interpolation and search for valleys (7 atoms, 6 bands, 392 irreducible k-points): 7 s on 4 vCPUs (Intel Xeon).", "Together these used 17 vCPU-minutes."]}}